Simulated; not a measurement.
{"subject": "Diffusion of one Cu adatom on W(110) under 1.5% of biaxial compression", "series": ["Adatoms on W(110) under 1.5% of biaxial compression, in which the adatom changes", "Cu adatoms on W(110), under strain, in which the biaxial strain changes"], "substrate": "The cell has W₆₄ and one adatom, in 10.79 × 10.79 Å at 109°, and is 22.2 Å high. It was cut from the bcc crystal (a = 3.162 Å in r²SCAN+rVV10), with close-packed rows along x, and its lowest 32 atoms are held. The clean slab was relaxed in each semilocal method, also from one random shake, which found nothing lower by over 0.02 eV. No other reconstruction was tried, whatever the real face does.", "method": {"r²SCAN+rVV10": "Plane-wave PAW in the DFT code, with a cutoff of 450 eV (the middle of a smooth one), 3 × 3 k-points centred on Γ, Gaussian smearing of 0.15 eV extrapolated to zero, and a dipole correction. Sites and saddles were run without spin, unless a test of each found a lower magnetic state. Each site and saddle is converged to 0.03 eV/Å on DFT's own forces, and each saddle's DFT curvature along its path is negative or nearly zero, unless a doubt says otherwise. Forces had an SCF tolerance of 1e-6 eV an atom, which is looser than the default. Each energy had the default, and the program's search for lower electronic states.", "PBEsol": "Converged in the same way at its own lattice constant (-0.2%), with a cutoff of 420 eV. Its points began at r²SCAN+rVV10's, and it had no search of its own for other sites or paths.", "RPBE": "Converged in the same way at its own lattice constant (+1.1%), with a cutoff of 420 eV. Its points began at r²SCAN+rVV10's, and it had no search of its own for other sites or paths.", "search": "The learned potential PET-MAD-S v1.6.0 and then PET-OMat-S v1.0.0, corrected to this case's 10 r²SCAN+rVV10 points, proposed the structures. From 6 unlike places it found 1 site and traced 2 paths between sites, and 2 exchanges with one surface atom, of which DFT followed the lowest if it came within about 0.6 eV of the hops. Every energy here is DFT's, but which sites a saddle joins, and the stability of each point in other directions, rest on that corrected potential. An exchange that DFT didn't follow can still end far below the adatom's lowest site.", "left_out": "The energies have no zero-point or thermal part, and no spin–orbit coupling. The cell is neutral, and the surface has no defects but those named."}, "known_errors": ["No measurement on a strained, capped, alloyed or partly covered metal was compared. Against 87 measured barriers on flat faces, mostly of metals, r²SCAN+rVV10's median error is 26% (0.08 eV), more often too high than too low, which misses our mark of 20%. Between cases that share an adatom or a substrate and differ by over 0.1 eV, it has the right order in 169 of 186 pairs, with a mean error of 47% of the mean difference. The measurements have errors too, and those of different laboratories sometimes differ severalfold. On the 67 that all three have, the median errors are 25% in r²SCAN+rVV10, 26% in PBEsol and 19% in RPBE.", "Against 26 measured adsorption energies of metal atoms, nearly all on metals, r²SCAN+rVV10's median error is 26% (0.53 eV; always guessing the measured median gives 15%), and it binds too strongly in 21. That misses our mark of 10%.", "A harder search from other starts, begun on another potential, was made for 24 random cases of this sort. It changed none of 31 barriers by over 0.03 eV, and 2 more had a value in only one of the searches. Rearranged structures are only met by chance, and it met one over 0.1 eV below the usual search's lowest in 1 of those cases. In one its lowest site was 1.6 eV (20%) higher.", "In 15 random cases on flat metals, two more layers with a finer k-mesh and more vacuum changed barriers by a mean of 0.01 eV (2% of their mean size) and at most 0.03 eV, and adsorption energies by a mean of 0.04 eV (1% or less of their mean size) and at most 0.14 eV. In 1 case the larger cell gave no barrier. In one more the two cells' lowest sites were unlike structures, 2.8 eV apart.", "In 11 random cases on flat metals, a wider cell changed barriers by a mean of 0.01 eV (3% of their mean size) and at most 0.07 eV, and adsorption energies by a mean of 0.04 eV (1% of their mean size) and at most 0.11 eV. In one more the two cells' lowest sites were unlike structures, 1.1 eV apart."], "meanings": "An adsorption energy is from the clean slab and the free atom, and is negative where the atom binds. A barrier for hopping is the highest saddle on the lowest route that was found from the adatom's lowest site to a copy of it, less that site's energy. A structure counts as rearranged, and not as a site, if an atom of the slab has left its place, or if the adatom lies over 2 Å below where it would touch the slab from above (by covalent radii).", "energies_eV": {"barrier for hopping, in the easiest direction": {"r²SCAN+rVV10": 0.315, "PBEsol": 0.316, "RPBE": 0.251}, "adsorption energy": {"r²SCAN+rVV10": -3.905, "PBEsol": -3.847, "RPBE": -3.06}}, "agreement_between_methods": ["The barrier for hopping spans 0.065 eV among these 3 methods, or 22% of their mean size.", "The adsorption energy spans 0.845 eV among these 3 methods, or 23% of their mean size.", "They agree on the sign of each energy that more than one of them gives."], "rates_per_second": {"about": "At 25, 100, 250 and 400 °C, for crossing one copy of that saddle from the site that its barrier counts from, by transition-state theory with no tunnelling or recrossing. Every method takes r²SCAN+rVV10's prefactors, which treat the adatom alone, on a held slab, as a quantum harmonic oscillator. The prefactors haven't been checked against measurements, and an error of 0.1 eV in a barrier changes a rate 49-fold at 25 °C and 5.6-fold at 400 °C.", "hopping, in the easiest direction": {"prefactor": "9.3e11, 9.3e11, 9.3e11, 9.3e11 (from vibrations of 0.9, 3.6 and 5.7 THz at the site, and 3.2 and 6.0 THz across the saddle)", "r²SCAN+rVV10": "4.4e6, 5.2e7, 8.6e8, 4.1e9", "PBEsol": "4.2e6, 5.0e7, 8.4e8, 4.0e9", "RPBE": "5.3e7, 3.8e8, 3.6e9, 1.2e10", "fastest_over_slowest": "13, 7.5, 4.2, 3.1"}}, "routes_in_r²SCAN+rVV10": {"barrier for hopping, in the easiest direction": "Routes of this height span the whole plane. On the corrected potential one of them has 1 move, of 2.7 Å, and advances by (-2.7, 0.0) Å."}, "sites_and_saddles_in_r²SCAN+rVV10": {"lowest site": {"place": "a long bridge (the lattice's own site)", "nearest_neighbours_A": "2 W at 2.50, 1 W at 2.87, 1 W at 2.89", "height_over_the_clean_slab's_outermost_atom_A": 1.92, "most_displaced_atom_of_the_slab": "W, by 0.05 Å", "adatom's_Bader_charge_e": -0.21, "adatom's_Hirshfeld_moment_muB": 0.0, "change_in_the_work_function_eV": -0.3, "atoms_around_the_adatom_A": "Cu 0.00 0.00 0.00; W 0.94 1.30 -1.92; W -0.91 -1.32 -1.92; W -1.78 1.26 -1.87; W 1.80 -1.27 -1.87; W 0.01 -0.01 -4.10"}, "saddle of the hop": {"energy_over_the_lowest_site_eV": 0.315, "place": "a short bridge", "nearest_neighbours_A": "2 W at 2.48", "height_over_the_clean_slab's_outermost_atom_A": 2.06, "most_displaced_atom_of_the_slab": "W, by 0.04 Å", "adatom's_Bader_charge_e": -0.15, "adatom's_Hirshfeld_moment_muB": 0.0, "change_in_the_work_function_eV": -0.38, "adatom's_rough_share_of_the_motion_along_the_path": 0.98, "atoms_around_the_adatom_A": "Cu 0.00 0.00 0.00; W -0.47 1.30 -2.06; W 0.47 -1.30 -2.06; W 2.24 1.26 -2.03; W -2.24 -1.26 -2.03; W -3.15 1.28 -2.05; W 3.15 -1.28 -2.05"}}, "clean_surface": {"work_function_eV": {"r²SCAN+rVV10": 5.06, "PBEsol": 4.96, "RPBE": 4.74}, "top_layer's_d_band_centre_from_the_Fermi_level_eV": {"r²SCAN+rVV10": {"W": -0.02}}}, "free_atom": {"moment_muB": {"r²SCAN+rVV10": 1.0, "PBEsol": 1.0, "RPBE": 1.0}}, "run_times": ["r²SCAN+rVV10 relaxation of a bulk metal in the DFT code (1 atoms): 9 s on 8 vCPUs (AMD EPYC).", "r²SCAN+rVV10 relaxation of a clean slab (64 atoms): 350 s on 16 vCPUs (AMD EPYC).", "search for sites and paths on the learned potential PET-MAD-S v1.6.0 (65 atoms): 101 s on 8 vCPUs (AMD EPYC).", "r²SCAN+rVV10 single points that steer the search in the DFT code, 2 runs (65 atoms): 101 to 165 s each on 16 vCPUs (AMD EPYC, Intel Xeon).", "search for sites and paths on the learned potential PET-OMat-S v1.0.0, corrected to the DFT points so far, 2 runs (65 atoms): 173 to 245 s each on 8 vCPUs (AMD EPYC).", "r²SCAN+rVV10 points that settle a minimum, and its search for lower states, in the DFT code (65 atoms): 689 s on 16 vCPUs (AMD EPYC).", "r²SCAN+rVV10 points that settle a saddle, and its search for lower states, in the DFT code (65 atoms): 1,752 s on 16 vCPUs (Intel Xeon).", "r²SCAN+rVV10 single point of a clean slab, with the search for lower states, in the DFT code (64 atoms): 361 s on 16 vCPUs (AMD EPYC).", "r²SCAN+rVV10 states of a free atom in the DFT code (1 atoms): 31 s on 8 vCPUs (AMD EPYC).", "r²SCAN+rVV10 single points for the adatom's vibrations in the DFT code, 2 runs (65 atoms): 299 to 690 s each on 16 vCPUs (AMD EPYC, Intel Xeon).", "PBEsol relaxation of a bulk metal in the DFT code (1 atoms): 8 s on 8 vCPUs (AMD EPYC).", "PBEsol relaxation of a clean slab, 2 runs (64 atoms): 19 to 473 s each on 16 vCPUs (AMD EPYC, AMD EPYC 9755).", "PBEsol single point of a clean slab, with the search for lower states, in the DFT code (64 atoms): 272 s on 16 vCPUs (Intel Xeon 6975P-C).", "PBEsol states of a free atom in the DFT code (1 atoms): 11 s on 8 vCPUs (AMD EPYC).", "PBEsol points that settle a minimum, and its search for lower states, in the DFT code (65 atoms): 302 s on 16 vCPUs (AMD EPYC).", "PBEsol points that settle a saddle, and its search for lower states, in the DFT code (65 atoms): 1,052 s on 16 vCPUs (Intel Xeon).", "RPBE relaxation of a bulk metal in the DFT code (1 atoms): 7 s on 8 vCPUs (AMD EPYC).", "RPBE relaxation of a clean slab, 2 runs (64 atoms): 35 to 199 s each on 16 vCPUs (AMD EPYC, Intel Xeon 6975P-C).", "RPBE single point of a clean slab, with the search for lower states, in the DFT code (64 atoms): 560 s on 16 vCPUs (Intel Xeon).", "RPBE states of a free atom in the DFT code (1 atoms): 11 s on 8 vCPUs (AMD EPYC).", "RPBE points that settle a minimum, and its search for lower states, in the DFT code (65 atoms): 1,056 s on 16 vCPUs (Intel Xeon).", "RPBE points that settle a saddle, and its search for lower states, in the DFT code (65 atoms): 236 s on 16 vCPUs (AMD EPYC)."]}